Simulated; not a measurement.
{"formula": "Li2NpCl6", "space_group": "P4_2/mnm", "property": "magnetic ground state among collinear orders", "method": {"name": "r²SCAN+U (U = 1 eV on Np)", "program": "dft", "known_error": "Our tests don't give its error for the magnetic order of a compound of Np or Pu, and it can choose the wrong order, or give one to a crystal that really has none."}, "notes": ["The moments are spins alone, and a site's is that within a sphere whose radius is about 0.4 of its atom's shortest bond.", "The values with spin–orbit coupling rest on a further run, with no atom moved and the spins started along c. All the others leave it out. A small change in an actinide's spin doesn't show that the coupling matters little.", "The moments on neptunium are the spins alone, without the orbital moment, which opposes the spin and is usually as large or larger. The real moments on neptunium, and their order, may be quite different, or they may vanish."], "caution": "Some of these results are doubtful; see the notes after them.", "structure": {"cell": {"a": 6.169, "c": 11.502}, "sites": [["Li", "4e", 0, 0, 0.3336], ["Np", "2a", 0, 0, 0], ["Cl", "4f", 0.3017, 0.3017, 0], ["Cl", "8j", 0.2997, 0.2997, 0.331]], "relaxed_in": "r²SCAN+U (U = 1 eV on Np)", "starting_structure": "a calculated one from the Alexandria database"}, "values": {"magnetic_order": "antiferromagnetic", "kind_of_order_is_decided_in_this_method": false, "net_moment_μB_per_formula_unit": 0.0, "site_moments_μB": {"Np": [2.88, -2.88]}, "with_spin_orbit": {"sizes_of_spin_moments_μB": {"Np": 2.73}}, "without_it_on_the_same_k_points": {"sizes_of_spin_moments_μB": {"Np": 2.88}}, "list_of_orders": [{"order": "the ground state's order (spins opposed in half of the Np–Np pairs at 6.17 Å and half at 7.22 Å)", "energy_meV_per_magnetic_atom": -0.4}, {"order": "spins opposed in all of the Np–Np pairs at 6.17 Å and half at 7.22 Å", "energy_meV_per_magnetic_atom": -0.1}, {"order": "spins opposed in none of the Np–Np pairs at 6.17 Å and all at 7.22 Å", "energy_meV_per_magnetic_atom": -0.1}, {"order": "spins opposed in none of the Np–Np pairs at 6.17 Å and half at 7.22 Å", "energy_meV_per_magnetic_atom": -0.1}, {"order": "parallel spins", "energy_meV_per_magnetic_atom": 0}]}, "ground_state": {"method": "r²SCAN+U", "program": "dft", "energy_above_hull_meV_per_atom": 0}, "notes_on_the_results": {"notes": ["By their coarse meshes of k-points, the list's energies can be several meV off.", "The lowest orders that were compared lie within 1 meV per magnetic atom of each other, so in this method the crystal would order only below about 10 K, if at all, unless other pairs of spins couple more strongly.", "The magnetic order is undecided, since the lowest states are too close to rank with confidence. One of them has a net moment of 3.0 μB per formula unit, and the values are for another. Spins are opposed in half of the Np–Np pairs at 6.17 Å and in half at 7.22 Å. The spins form (100) layers 3.1 Å apart, two up and two down. With its spins parallel, the net moment is 3.00 μB per formula unit, which counts the spin outside the spheres too.", "This is the lowest state found from six collinear starts. The list's distances and energies, per Np, are from rougher runs with fewer k-points, on the structure relaxed from parallel spins. With the full k-points, and relaxed only where that promised a gain, this state lies 0.4 meV per Np below parallel spins. Relaxing this order promised next to no gain, so its structure is the one to which the parallel start relaxed. The gap depends on the order: in r²SCAN+U and on the same k-points, another state, with a net moment of 3.0 μB per formula unit, has a gap that is 0.07 eV narrower. In the rougher runs, an opposed order at −0.1 meV per Np has a gap in r²SCAN+U that is 0.13 eV wider than parallel spins'. The list leaves out the state without moments, which lies at +2754.", "The electrons with a U may settle in several states, and this is the lowest that a search found in this cell. A run that starts from free atoms' orbitals, with high parallel spins, ends instead in another insulating state. That lies 48 meV per atom above the lowest state that a search of the orbitals finds, with both on a starting guess that a learned potential had relaxed and DFT hadn't."]}}